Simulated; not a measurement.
{"formula": "Ba2TeF2", "space_group": "I4/mmm", "property": "large polarons", "method": {"name": "r²SCAN+rVV10, by Fröhlich's model and Feynman's solution of it, from the band masses, the Born charges and the vibrations at Γ, with the response to a field in r²SCAN", "program": "dft", "known_error": "In our tests on six simple semiconductors and halides, the electrons' coupling lay within 20% of the value that follows from measurements in five (listed by Devreese, arXiv:cond-mat/0004497) and was half of it in CuCl (whose measured phonon we took from memory), and holes, edges of d or f bands and compounds of Pb, Bi or Po weren't tested."}, "notes": ["Spin–orbit coupling is left out. Where an edge is made of the levels of Te, other than s levels, it can change that carrier's mass severalfold, and the other values change with the mass.", "Masses are in electron masses, at the polar phonons' energy from each band edge, and α is the Fröhlich coupling. The model leaves out short-range forces, which can trap a carrier whatever its α.", "Here k is in the reciprocal vectors of the cell that is given.", "The remaining notes are on the crystal's structure and ground state.", "The gap in r²SCAN+rVV10 is typically 20 to 30% too narrow, by our tests.", "With spin–orbit coupling a gap in r²SCAN+rVV10 is usually too narrow, so it needn't be nearer the real one than the gap without."], "values": {"electron_frohlich_coupling": 2.91, "electron_polaron_binding_meV": 79, "electron_polaron_mass_m_e": 1.3, "hole_frohlich_coupling": null, "hole_polaron_binding_meV": null, "hole_polaron_mass_m_e": null, "mean_longitudinal_polar_phonon_meV": 26}, "structure": {"cell": {"a": 4.364, "c": 13.847}, "sites": [["Ba", "4e", 0, 0, 0.3568], ["Te", "2a", 0, 0, 0], ["F", "4d", 0, 0.5, 0.25]], "relaxed_in": "r²SCAN+rVV10", "starting_structure": "a calculated one from the Alexandria database"}, "ground_state": {"method": "r²SCAN+rVV10", "program": "dft", "energy_above_hull_meV_per_atom": 0, "magnetic_order": "none"}, "notes_on_the_results": {"notes": ["ε∞ is 4.17 and ε₀ is 11.0, and 1/ε∞ − 1/ε₀, as a mean over directions, is 0.149. The longitudinal polar modes that screen most lie between 13 and 40 meV. One mean stands for them only roughly.", "Electrons, at the zone-boundary point k = (0, 0, 1): the conductivity mass is 0.69, and α uses ⟨√m⟩² = 0.70. Summed over the polar modes, α is 2.91, and with a mean phonon of 26 meV the length √(ħ/2mω) is 14.5 Å. The polaron is bound by 79.4 meV, and its mass is 1.3.", "Holes, at Γ: their bands are flat in some direction, so they have no mass, and the model doesn't apply."]}, "run_times": {"this_property": ["r²SCAN+rVV10 finite-difference Γ-point phonons with their ground state (5 atoms, 147 k-points): 15 s on 16 vCPUs (AMD EPYC).", "r²SCAN DFPT permittivity and Born charges with their ground state (5 atoms, 147 k-points, further k-points of its own for the field's response): 33 s on 4 vCPUs (AMD EPYC).", "r²SCAN+rVV10 single point with band energies, 4 runs (5 atoms, 64 k-points): from 4 s to 5 s (both of those: bands at 11 k-points) on 4 vCPUs (AMD EPYC), summing to 19 s.", "Together these used 7.5 vCPU-minutes."]}}